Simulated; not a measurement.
{"material": "amorphous Ni₇₀Ca₁₅Si₁₅", "family": "amorphous metals", "design": {"base": "Ni", "second": "Si", "second_percent": 15, "third": "Ca", "third_percent": 15, "fourth": null, "fourth_percent": 0}, "nominal_atomic_percent": {"Ca": 15.0, "Ni": 70.0, "Si": 15.0}, "method": "One cell of this glass, which learned potentials quenched from the melt and DFT then relaxed. One cell's values scatter about the glass's. So fast a quench leaves more disorder than a real glass has, and the composition may really crystallise or unmix. VASP then calculated the cells in r²SCAN at one k-point, without spin. A cell counts as relaxed if no force is over 0.15 eV/Å. For the moduli, our DFT code relaxed the atoms of this cell further, to a tolerance of 0.01 eV/Å, in r²SCAN at one k-point, at VASP's volume and with spin treated as in VASP. No atom moved by more than 0.06 Å. Our DFT code then relaxed the atoms again under each of six strains, at ±1%. A cell gives no moduli if an atom then moves by over 0.15 Å. One k-point is coarse for a metal, so a finer mesh could move the moduli either way. The moduli are Voigt's averages, an upper bound. Neighbours are counted within the mean of their solid-angle shells, and their means are over the atoms. The mean bond length averages each kind of bond's median. The formation energy is from the elements' crystals and molecules, whose runs had their own cutoff and k-meshes, with no correction.", "check_against_measurements": {"summary": "Against measurements on amorphous metals, this method's mean error, and its root-mean-square error in a change, were: density 3% high and 9% (31 cases); Young's modulus 9% low and 17% (58 cases, and 2 with no value). Over amorphous materials of all sorts, they were 1% high and 2% for 50 bond lengths, and 1% high and 13% for 53 coordination numbers. No formation energy or thermal conductivity was compared. Magnetisations were compared almost only for alloys rich in Fe, Co and Ni. The spins start parallel, so a dilute alloy can keep a moment here and really be no ferromagnet, as Co₄₅Y₅₅ did, with 0.12 T. Moduli for which DFT relaxed the atoms under strain, as here, weren't compared with measurements. In those that were, a learned potential proposed how the atoms shift, which relaxes them less fully, and so gives stiffer values. So this record's method is probably further below measured moduli, on average, than that comparison shows.", "properties": {"density": {"bar": "missed, with an error in a change of 9%, against a bar of 5.5% and 80% for predicting no change", "least_change_taken_as_resolved": "10%"}, "Young's modulus": {"bar": "unchecked", "least_change_taken_as_resolved": "22%"}}}, "atoms_in_the_cell": {"Ca": 15, "Ni": 70, "Si": 15}, "density_g_per_cm3": 6.296, "youngs_modulus_gpa": 84.264, "mean_coordination": 11.54, "mean_bond_length_angstrom": 2.626, "formation_energy_ev_per_atom": -0.191, "bulk_modulus_gpa": 111.896, "shear_modulus_gpa": 30.653, "failures": [], "structure_from_the_learned_potential": {"cubic_cell_side_angstrom": 11.043, "positions_angstrom": {"Ca": [[6.075, 1.816, 4.46], [4.97, 10.325, 2.139], [3.184, 8.14, 10.829], [10.903, 1.536, 1.729], [5.643, 0.055, 10.133], [10.12, 9.612, 1.862], [0.11, 0.01, 8.14], [6.496, 7.606, 5.992], [3.189, 7.702, 6.589], [8.241, 4.42, 8.586], [0.739, 8.378, 4.874], [0.783, 6.7, 2.238], [5.584, 6.114, 8.998], [3.715, 5.145, 1.615], [2.724, 4.514, 8.909]], "Ni": [[10.369, 4.04, 6.377], [8.294, 0.929, 0.479], [7.872, 9.562, 0.185], [2.105, 3.068, 0.935], [0.877, 0.64, 4.59], [1.42, 2.751, 5.889], [8.18, 0.064, 9.037], [5.971, 8.081, 0.003], [6.656, 10.258, 4.867], [2.793, 0.63, 0.777], [2.965, 0.067, 9.307], [1.942, 2.892, 3.331], [5.032, 2.688, 8.894], [9.762, 7.1, 0.652], [10.105, 10.794, 10.514], [10.074, 5.669, 4.428], [1.241, 6.87, 8.549], [11.035, 4.756, 8.689], [4.411, 9.546, 8.102], [4.956, 8.677, 4.206], [6.168, 4.018, 2.566], [1.976, 9.726, 2.024], [6.385, 1.788, 1.509], [6.203, 4.668, 4.963], [9.734, 2.253, 10.14], [4.115, 5.176, 6.176], [10.196, 3.105, 4.076], [4.017, 3.793, 4.206], [8.428, 7.196, 7.832], [3.144, 7.864, 3.067], [4.744, 6.236, 4.06], [1.21, 1.623, 10.112], [8.344, 2.476, 2.616], [7.035, 6.269, 3.371], [6.647, 5.539, 0.665], [4.609, 1.009, 7.243], [6.419, 10.497, 7.247], [1.429, 5.318, 6.545], [3.232, 1.275, 5.067], [2.574, 1.944, 7.99], [2.527, 5.953, 4.436], [4.131, 2.314, 2.14], [10.71, 8.412, 7.648], [9.363, 0.75, 4.055], [0.143, 4.205, 1.991], [10.067, 6.719, 9.382], [8.289, 5.468, 6.017], [8.549, 9.461, 7.177], [9.184, 7.509, 3.237], [5.434, 3.395, 0.112], [6.812, 8.816, 8.874], [5.329, 7.423, 2.108], [7.25, 2.261, 9.831], [0.825, 5.881, 10.712], [0.344, 2.648, 8.08], [2.898, 9.981, 4.276], [10.323, 10.324, 5.778], [9.297, 7.726, 5.622], [7.906, 7.063, 10.183], [7.126, 8.809, 3.032], [2.571, 10.618, 6.769], [8.845, 5.213, 2.09], [5.912, 3.64, 6.948], [7.701, 0.04, 2.583], [9.141, 1.973, 7.885], [1.928, 9.128, 8.615], [8.151, 3.005, 5.9], [8.253, 0.523, 6.193], [9.585, 4.833, 10.947], [0.269, 8.472, 10.309]], "Si": [[10.396, 6.231, 6.985], [8.723, 9.58, 4.442], [4.577, 10.307, 5.801], [9.143, 8.94, 9.413], [1.301, 10.382, 10.816], [6.87, 1.684, 7.614], [2.528, 0.748, 2.974], [3.767, 3.012, 6.424], [3.54, 2.175, 10.451], [7.825, 3.516, 0.651], [8.201, 4.297, 4.018], [10.298, 1.736, 5.915], [0.908, 4.494, 4.447], [0.392, 3.654, 10.7], [7.69, 7.392, 1.428]]}}, "structure_relaxed_by_dft": {"cubic_cell_side_angstrom": 11.061, "positions_angstrom": {"Ca": [[6.057, 1.819, 4.502], [4.953, 10.386, 2.156], [3.226, 8.174, 10.834], [10.95, 1.556, 1.699], [5.683, 0.014, 10.171], [10.204, 9.655, 2.002], [0.052, 0.0, 8.178], [6.534, 7.606, 5.931], [3.243, 7.694, 6.603], [8.284, 4.413, 8.655], [0.766, 8.252, 4.897], [0.783, 6.667, 2.145], [5.6, 6.077, 8.937], [3.833, 5.168, 1.521], [2.763, 4.388, 8.851]], "Ni": [[10.358, 4.063, 6.402], [8.334, 0.906, 0.543], [7.939, 9.551, 0.199], [2.075, 3.132, 0.984], [0.833, 0.631, 4.598], [1.306, 2.774, 5.833], [8.185, 11.058, 9.048], [5.998, 8.098, 11.06], [6.586, 10.275, 4.886], [2.736, 0.656, 0.805], [3.011, 0.187, 9.321], [2.018, 2.93, 3.373], [5.055, 2.609, 9.015], [9.741, 7.203, 0.614], [10.104, 10.756, 10.565], [10.041, 5.676, 4.45], [1.261, 6.917, 8.506], [0.063, 4.809, 8.662], [4.381, 9.622, 8.108], [4.889, 8.72, 4.218], [6.232, 3.981, 2.608], [2.002, 9.737, 2.007], [6.421, 1.775, 1.541], [6.217, 4.733, 5.048], [9.798, 2.257, 10.195], [4.106, 5.18, 6.14], [10.19, 3.09, 4.124], [4.098, 3.84, 4.128], [8.413, 7.198, 7.839], [3.138, 7.86, 3.017], [4.75, 6.262, 4.04], [1.351, 1.752, 10.072], [8.366, 2.467, 2.648], [6.996, 6.225, 3.262], [6.784, 5.522, 0.682], [4.615, 1.091, 7.211], [6.393, 10.524, 7.274], [1.425, 5.362, 6.482], [3.17, 1.23, 5.118], [2.45, 1.844, 7.758], [2.545, 5.923, 4.375], [4.147, 2.314, 2.088], [10.712, 8.44, 7.664], [9.409, 0.754, 4.089], [0.099, 4.171, 2.062], [10.084, 6.725, 9.388], [8.305, 5.462, 6.087], [8.525, 9.46, 7.168], [9.16, 7.507, 3.249], [5.644, 3.455, 0.109], [6.773, 8.782, 8.86], [5.323, 7.516, 2.124], [7.343, 2.195, 9.854], [0.904, 5.972, 10.638], [0.283, 2.656, 8.099], [2.848, 9.981, 4.293], [10.361, 10.289, 5.791], [9.319, 7.75, 5.621], [7.895, 7.034, 10.169], [7.126, 8.831, 3.073], [2.51, 10.583, 6.764], [8.891, 5.196, 2.141], [5.788, 3.572, 6.976], [7.705, 0.053, 2.677], [9.111, 1.944, 7.958], [1.964, 9.198, 8.657], [8.136, 3.004, 5.972], [8.263, 0.508, 6.214], [9.666, 4.898, 11.024], [0.272, 8.51, 10.299]], "Si": [[10.395, 6.255, 6.991], [8.677, 9.633, 4.518], [4.533, 10.349, 5.827], [9.13, 8.913, 9.412], [1.311, 10.431, 10.797], [6.857, 1.679, 7.647], [2.485, 0.755, 3.001], [3.68, 3.039, 6.298], [3.723, 2.257, 10.759], [7.973, 3.463, 0.645], [8.183, 4.292, 4.069], [10.265, 1.746, 5.975], [0.856, 4.529, 4.388], [0.434, 3.73, 10.694], [7.689, 7.457, 1.427]]}}, "run_times": ["tight r²SCAN relaxation in our DFT code, 6 runs (100 atoms): 22 to 45 s each on 16 vCPUs (AMD EPYC).", "r²SCAN relaxations in our DFT code at a strain of each sign, 29 runs (100 atoms): 46 to 110 s each on 16 vCPUs (AMD EPYC, Intel Xeon)."]}